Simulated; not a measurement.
{"formula": "MgZn2Te3", "space_group": "Cc", "property": "second-order optical susceptibility", "method": {"name": "r²SCAN perturbation theory to third order, for the electrons at low frequency with the ions held, on the structure from r²SCAN+rVV10", "program": "The DFT code, with our own scripts for the figures over directions", "known_error": "In our tests on 17 crystals with gaps over 1.5 eV in r²SCAN, a main entry was typically 15% from the one measured with infrared light and at worst 3 times it, in NaNO₂, and small entries were far rougher."}, "notes": ["The response has local fields but no excitons, and keeps r²SCAN's own gap, which is about 2.2 eV on its k-mesh, though a mesh can miss the band edges.", "d is half of χ⁽²⁾, in Voigt's notation with x along a, y along b and z normal to both. Symmetry, and Kleinman's at low frequency, gives the entries that aren't listed, and all change sign in the inverted crystal.", "A powder's d is Kurtz and Perry's root mean square over orientations, which ignores phase matching. The largest d is a size, without its sign.", "The values leave out spin–orbit coupling.", "The remaining notes are on the crystal's structure and ground state.", "The gap in r²SCAN+rVV10 is typically 20 to 30% too narrow, by our tests.", "With spin–orbit coupling a gap in r²SCAN+rVV10 is usually too narrow, so it needn't be nearer the real one than the gap without."], "structure": {"cell": {"a": 7.594, "b": 13.187, "c": 7.57, "beta": 109.24}, "sites": [["Mg", "4a", 0, 0.0854, 0], ["Zn", "4a", 0.0005, 0.2537, 0.4993], ["Zn", "4a", 0.0011, 0.417, -0.0005], ["Te", "4a", 0.3681, 0.4094, 0.1139], ["Te", "4a", 0.3702, 0.2424, 0.6284], ["Te", "4a", 0.3875, 0.082, 0.1295]], "relaxed_in": "r²SCAN+rVV10", "starting_structure": "a calculated one from the Alexandria database"}, "values": {"powder_d_pm_per_V": 28.2, "largest_d_with_pump_and_harmonic_polarised_alike_pm_per_V": 40.3, "light_polarised_for_that_d": "along z", "d_pm_per_V": {"d33": -40.3, "d12": -26.9, "d11": 26.9, "d32": 19.4, "d31": 18.7, "d13": -0.17}, "refractive_indices_for_light_polarised": {"along b": 2.588, "at θ = 69° from z and φ = 0° from x": 2.59, "at θ = 21° from z and φ = 180° from x": 2.599}, "miller_ratio_pm_per_V": 0.151}, "ground_state": {"method": "r²SCAN+rVV10", "program": "dft", "energy_above_hull_meV_per_atom": 15, "magnetic_order": "none"}, "notes_on_the_results": {"notes": ["Miller's ratio is the powder's d over the cube of the mean linear susceptibility. The run bounds its own numerical error at 0.01 pm/V in an entry of d."]}, "run_times": {"this_property": ["r²SCAN DFPT Raman tensors and χ⁽²⁾ with their ground state (12 atoms, 3×3×3 k-mesh, 6×6×6 k-mesh for the density and further k-points of its own for the field's response): 22 min on 16 vCPUs (AMD EPYC)."]}}